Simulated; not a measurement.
{"material": "A free film of polar orthorhombic (Pca2₁) Hf0.5Zr0.5O2 with (111) faces, 4 layers of cations thick, at its crystal's own lattice, bare", "series": ["A free film of polar orthorhombic (Pca2₁) Hf0.5Zr0.5O2 with (111) faces, at its crystal's own lattice, bare. What changes is the thickness.", "A free film of a compound in the phase polar orthorhombic (Pca2₁) with (111) faces, 4 layers of cations thick, at its crystal's own lattice, bare. What changes is the compound.", "A free film of Hf0.5Zr0.5O2 with faces that come from the fluorite cube's {111}, 4 layers of cations thick, at its crystal's own lattice, bare. What changes is the phase and its face.", "A free film of polar orthorhombic (Pca2₁) Hf0.5Zr0.5O2 with (111) faces, 4 layers of cations thick, at its crystal's own lattice. What changes is what cancels the polarisation's bound charge."], "method": "Plane-wave PAW DFT in VASP 6.6.1, with static nuclei and a 600 eV cutoff, on a neutral periodic film of Zr8Hf8O32 with 14 Å of vacuum and a dipole correction. It was cut from the crystal's r²SCAN+rVV10 structure (indexed on a cell of 5.248, 5.039 and 5.061 Å at 90.0°, 90.2° and 90.0°), with a face of 7.142 × 7.275 Å at 60.9°. Hf and Zr fill alternate planes, which cross the film. Energies are on a 1×2 k-mesh that is shifted off Γ. Levels are on a 2×2 one with Γ, which can miss a band's edge, and so are HSE06's energies, as differences from r²SCAN+rVV10's. One-shot HSE06 is HSE06's energy and levels on r²SCAN+rVV10's orbitals, without self-consistency. There is no vibrational energy, substrate or electrode. The learned potential PET-MAD, with an electrostatic term of ours, relaxed 573 arrangements of a face on 1 cut between the layers of cations, with the inside held, and then 24 whole films. It also relaxed 1 start made from the forms that like films take at another thickness or strain, in a smaller cell or in a like compound, or from its own with Hf and Zr exchanged. With steps from PET-MAD, r²SCAN+rVV10 relaxed 3 structures, and this is the lowest that keeps the phase. The others ended +0.06 and +0.22 eV from it. No larger cell was searched, and no other phase unless this film or a like one fell into it. Every atom was free, with no symmetry. The other functionals' values are single points on that structure and on its crystal's. By our own marks, a film keeps its phase if at most a twentieth of its middle layers' bonds break, as few are new, and as vectors they lie within 0.35 Å of the crystal's on average. A bond that moves by over 1.2 Å counts as broken.", "known_errors": ["r²SCAN+rVV10's bare surface energies, as means over Wulff shapes, against 17 measured on oxides, nearly all by calorimetry on powders: 28% off on average (our mark is 25%), and 7 are too large in size; the changes between them are 79% off (mark 50%), and 37 of 49 go the right way. This missed our marks. The measurements disagree too: monoclinic ZrO2 has 3.45 J/m² by its heat of solution (Radha et al., 2009), and 1.93 by that of adsorbing water (Drazin and Castro, 2015).", "r²SCAN+rVV10's shifts of the outer atoms, against 18 from diffraction on TiO2, Al2O3, MgO and ZnO: 64% off on average (our mark is 40%), and 12 are too large in size; 16 of 18 have the right sign. This missed our marks.", "The crystals' ionisation energies in HSE06, one-shot or self-consistent, against 9 from photoemission on oxides and GaN: 7% off on average (our mark is 10%), and 3 are too large in size; the changes between them are 71% off (mark 50%), and 24 of 27 go the right way. This missed our marks.", "A search with twice the effort, from another seed, found a lower form, by over 0.02 J/m², in 0 of 40 bare films that keep their phase. The largest gain was 0.00 J/m², or 0% of their mean surface energy.", "The records give the forms so found, but a film with no such start may have missed as much.", "In PBEsol, Quantum ESPRESSO's energies for each area differ from VASP's by 1.1% on average, in 82 of our bare films.", "On average over the 306 of our bare Hf0.5Zr0.5O2 films that had both, one-shot HSE06 differs from self-consistent HSE06 by 0.2% in the energy for each area, +0.05 eV (+0.6%) in the ionisation energy and +0.13 eV (+2.4%) in the gap."], "doubts": ["Some of these results are doubtful; see the notes after them."], "thickness_at_the_crystal's_density_nm": 1.18, "r²SCAN+rVV10_phase": "Of the 81 bonds that its middle has as cut, it has broken 0, and it has made 0 new. As vectors they lie 0.13 Å from the crystal's. The coordination there is 6.6. So it keeps its phase.", "energies": {"about": "The film's energy over that of its crystal, for the area of its two faces, so it's their mean.", "excess_energy_J_per_m2": {"r²SCAN+rVV10": 1.63, "r²SCAN": 1.384, "PBEsol": 1.322, "LDA": 1.563, "one-shot HSE06": 1.269, "HSE06": 1.265, "spread_as_percent_of_the_main_value": 22}, "the_compound's_usual_phase": "monoclinic (P2₁/c)", "the_film's_energy_over_that_phase's_crystal_meV_per_cation": {"r²SCAN+rVV10": 615.9, "r²SCAN": 544.8, "PBEsol": 523.2, "LDA": 596.7, "one-shot HSE06": 515.5, "HSE06": 514.6}, "its_own_crystal's_part_of_that_meV_per_cation": {"r²SCAN+rVV10": 38.7, "r²SCAN": 54.6, "PBEsol": 55.2, "LDA": 43.3, "one-shot HSE06": 66.1, "HSE06": 66.5}}, "r²SCAN+rVV10_stress": {"about": "The film's stress beyond its crystal's, as the mean of its two faces. It's positive where a face would shrink, and x is along the cell's first axis.", "excess_stress_N_per_m": {"xx": 3.32, "yy": 3.1, "xy": 0.29}}, "r²SCAN+rVV10_polarisation": {"the_crystal's_bound_charge_by_formal_charges": "0.87 e on each face of the cell (31 μC/cm²), positive on the bottom", "cations'_mean_shift_against_the_anions_along_x_y_and_the_normal_A": {"in_the_crystal": [0.204, -0.127, -0.16], "in_the_film's_middle": [0.197, -0.108, -0.056]}, "about_that_shift": "The film's is the crystal's, plus the mean change in each middle cation's offset from the centre of the 8 anions that are its nearest in the unstrained crystal.", "that_shift_in_the_middle_along_the_crystal's_as_percent_of_it": 75}, "levels_eV": {"the_top's_vacuum_over_the_bottom's": {"r²SCAN+rVV10": 1.5, "r²SCAN": 1.51, "PBEsol": 1.38, "LDA": 1.38, "HSE06": 1.62}, "about_the_edges": "Against the vacuum beside each face. The film's own edges are its last filled and first empty levels, wherever in the film they lie. The crystal's edges are those of the bulk, placed by the mean potential at the middle layers' cations, so they leave out surface states and confinement.", "the_film's_own_edges": {"r²SCAN+rVV10": {"top": {"ionisation_energy": 7.22, "electron_affinity": 4.01}, "bottom": {"ionisation_energy": 5.72, "electron_affinity": 2.5}, "gap": 3.21}, "one-shot HSE06": {"top": {"ionisation_energy": 7.96, "electron_affinity": 3.54}, "bottom": {"ionisation_energy": 6.46, "electron_affinity": 2.04}, "gap": 4.42}, "HSE06": {"top": {"ionisation_energy": 7.91, "electron_affinity": 3.7}, "bottom": {"ionisation_energy": 6.3, "electron_affinity": 2.09}, "gap": 4.21}}, "the_crystal's_edges": {"r²SCAN+rVV10": {"top": {"ionisation_energy": 8.05, "electron_affinity": 3.5}, "bottom": {"ionisation_energy": 6.55, "electron_affinity": 2.0}, "gap": 4.55}, "one-shot HSE06": {"top": {"ionisation_energy": 8.8, "electron_affinity": 3.02}, "bottom": {"ionisation_energy": 7.3, "electron_affinity": 1.52}, "gap": 5.78}, "HSE06": {"top": {"ionisation_energy": 8.82, "electron_affinity": 3.14}, "bottom": {"ionisation_energy": 7.21, "electron_affinity": 1.52}, "gap": 5.69}}}, "r²SCAN+rVV10_structure": {"about": "Coordinations are Hoppe's effective ones, with their weighted bond lengths. An anion's charge is Bader's, with its hydrogens'. A face's anions are those down to 1.2 Å under its outer layer of cations.", "space_group_within_0.05_A": "P1", "its_cut_leaves_two_like_faces": false, "the_crystal": {"coordination": 6.8, "bond_A": 2.139, "bader_charge_e": 2.67, "anions": ["4 O on 3 cations at 2.11 Å, -1.33 e", "4 O on 4 cations at 2.18 Å, -1.35 e"]}, "layers_of_cations_from_the_top": {"coordination": [5.7, 6.7, 6.6, 5.6], "bond_A": [2.115, 2.134, 2.129, 2.11], "bader_charge_e": [2.64, 2.68, 2.67, 2.64]}, "spacings_between_them_A": [2.951, 2.961, 2.955], "their_changes_from_the_crystal's_percent": [0.1, 0.4, 0.2], "each_face's_anions_and_any_foreign_ones_inside": {"top": ["2 O on 2 cations at 1.99 Å, -1.25 e", "4 O on 3 cations at 2.14 Å, -1.33 e", "2 O on 4 cations at 2.20 Å, -1.33 e"], "bottom": ["2 O on 2 cations at 2.05 Å, -1.30 e", "4 O on 3 cations at 2.15 Å, -1.34 e", "2 O on 4 cations at 2.18 Å, -1.35 e"]}, "cell_A": [[7.142, 0.0, 0.0], [3.541, 6.355, 0.0], [0.0, 0.0, 25.0]], "fractional_positions": {"O": "0.9168 0.9676 0.7197; 0.4053 0.6464 0.7109; 0.9669 0.5503 0.7043; 0.4580 0.0194 0.7026; 0.7969 0.3396 0.6745; 0.3302 0.3652 0.6511; 0.7790 0.8679 0.6359; 0.1806 0.9583 0.6348; 0.5891 0.6454 0.6029; 0.0619 0.3339 0.5914; 0.6471 0.2267 0.5869; 0.1309 0.6831 0.5833; 0.4589 0.0272 0.5551; 0.9914 0.0456 0.5317; 0.4484 0.5509 0.5204; 0.8374 0.6374 0.5155; 0.2470 0.3316 0.4847; 0.7202 0.0188 0.4718; 0.3065 0.9100 0.4676; 0.7921 0.3634 0.4653; 0.1187 0.7107 0.4383; 0.6531 0.7222 0.4131; 0.1036 0.2330 0.4014; 0.4962 0.3231 0.3967; 0.8992 0.0232 0.3671; 0.3803 0.6977 0.3524; 0.9711 0.5857 0.3518; 0.4492 0.0436 0.3497; 0.7624 0.4064 0.3070; 0.3056 0.3869 0.2893; 0.7621 0.9081 0.2859; 0.1413 0.0062 0.2803", "Hf": "0.6440 0.6808 0.6809; 0.6560 0.1465 0.6752; 0.3233 0.3654 0.5652; 0.3076 0.8521 0.5612; 0.9832 0.0450 0.4455; 0.9736 0.5300 0.4411; 0.6529 0.7252 0.3305; 0.6110 0.2172 0.3215", "Zr": "0.1239 0.7217 0.6777; 0.1331 0.2343 0.6731; 0.8041 0.8986 0.5555; 0.7900 0.3923 0.5528; 0.4582 0.5842 0.4380; 0.4481 0.0781 0.4364; 0.1231 0.2565 0.3194; 0.0948 0.7843 0.3168"}}, "notes_on_the_results": {"doubts": ["By formal charges, the crystal's polarisation and any moved ions leave over 11 μC/cm² on each face. So its energy and stress include those of the field and the changed polarisation throughout it, and aren't its faces' own."]}, "run_times": ["a crystal's r²SCAN+rVV10 relaxation in VASP, with steps from PET-MAD, 5 runs (12 to 24 atoms): 246 to 776 s each on 16 vCPUs (AMD EPYC, Intel Xeon).", "a search of the faces with the learned potential PET-MAD, 2 runs (48 atoms): 169 to 615 s each on 16 vCPUs (AMD EPYC, Intel Xeon).", "a film's r²SCAN+rVV10 relaxation in VASP, with steps from PET-MAD, 3 runs (48 atoms): 458 to 1,658 s each on 16 vCPUs (Intel Xeon).", "relaxations with the learned potential PET-MAD (48 atoms): 31 s on 8 vCPUs (Intel Xeon).", "a film's single points in VASP, in r²SCAN+rVV10, r²SCAN, PBEsol and the LDA, with Bader's charges by critic2 (48 atoms): 1,009 s on 16 vCPUs (AMD EPYC).", "a film's one-shot HSE06 single point in VASP, after one in r²SCAN+rVV10 (48 atoms): 721 s on 16 vCPUs (AMD EPYC).", "a film's HSE06 single point in VASP, after one in r²SCAN+rVV10 (48 atoms): 5,458 s on 32 vCPUs (AMD EPYC).", "a crystal's single points in VASP, in r²SCAN+rVV10, r²SCAN, PBEsol and the LDA, with Bader's charges by critic2 (12 atoms): 248 s on 8 vCPUs (AMD EPYC).", "a crystal's one-shot HSE06 single point in VASP, after one in r²SCAN+rVV10, 3 runs (12 atoms): 174 to 248 s each on 8 vCPUs (AMD EPYC).", "a crystal's HSE06 single point in VASP, after one in r²SCAN+rVV10, 3 runs (12 atoms): 929 to 1,592 s each on 32 vCPUs (AMD EPYC).", "a crystal's single points in VASP, in r²SCAN+rVV10, r²SCAN, PBEsol and the LDA, with Bader's charges by critic2, 2 runs (12 atoms): 169 to 322 s each on 16 vCPUs (AMD EPYC)."]}